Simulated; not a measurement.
{"formula": "Ag3AsO4", "space_group": "C2/c", "property": "relaxed structure and formation energy", "method": {"name": "r²SCAN", "program": "dft", "known_error": "On oxides and halides in our tests, it missed measured formation enthalpies by 0.07 eV per atom and volumes by 1% on average. Its competing phases and elements may have used one too. Put on one zero, their energies agreed within 0.13 meV per atom in nine of ten, but about one magnetic run in fifty ended in another state."}, "notes": ["A learned potential took the relaxation's first steps, and DFT finished it. No distortion of lower symmetry was looked for, except any that an order of spins or orbitals brings, so the crystal may be unstable against one.", "The hull is built from a list of measured and predicted phases of these elements, in the same method. Most of those were relaxed by a learned potential and then loosely by DFT, which in a few left the potential's cell as it was.", "In our tests the cohesive energies of 22 transition metals missed by 0.4 eV per atom on average, and a compound carries its elements' errors in proportion.", "A label such as Ag1 counts that element's sites, in the structure's order.", "The formation energy is relative to fcc Ag, black As (not its usual form) and O₂ molecules.", "r²SCAN puts Cu's and Ag's filled d levels too high, so such a compound's gap is typically 0.8 to 1.5 eV too narrow, and can close."], "caution": "Some of these results are doubtful; see the notes after them.", "values": {"formation_energy_eV_per_atom": -0.757, "energy_above_hull_meV_per_atom": 0, "cohesive_energy_eV_per_atom": 3.61, "band_gap_eV": 0.37, "gap_is_direct": false, "least_direct_gap_eV": 0.79, "density_g_per_cm3": 6.54, "volume_Å3_per_atom": 14.68, "magnetic_order": "none", "dimensions_of_bonding": 3, "is_polar": false, "nearest_neighbours_Å": {"As–O": 1.7, "Ag–O": 2.19}, "neighbours": {"Ag1": "4 O (2 at 2.32 and 2 at 2.50 Å) and 2 Ag at 3.10 Å [AgO₄ square, angles 83 to 97°]", "Ag2": "4 O at 2.19 to 2.56 Å and 2 Ag at 2.84 and 3.10 Å [AgO₄, with angles of 81 to 178°]", "As": "4 O at 1.70 Å [AsO₄ tetrahedron]", "O1": "1 As at 1.70 Å and 3 Ag (1 at 2.22, 1 at 2.32 and 1 at 2.56 Å)", "O2": "1 As at 1.70 Å and 3 Ag (1 at 2.19, 1 at 2.47 and 1 at 2.50 Å)"}, "lowest_mixture_of_other_formulas": [{"formula": "Ag2AsO4", "space_group": "Fddd", "share_of_atoms": 0.875, "formation_energy_eV_per_atom": -0.79, "structure_is_by_analogy": true}, {"formula": "Ag", "share_of_atoms": 0.125}], "energy_above_that_mixture_meV_per_atom": -66}, "measured": ["Measured on Ag3AsO4 (P-43n): band gap 1.55 eV (powder, diffuse reflectance).", "Measured on Ag3AsO4 (P-43n): band gap 1.6 eV (powder).", "Measured on Ag3AsO4 (phase not stated): density 6.657 g/cm³ (298 K, cubic).", "Measured on Ag3AsO4 (P-43n): density 6.657 g/cm³.", "Measured on Ag3AsO4 (cubic, P-43n): formation enthalpy -634 kJ/mol (298 K).", "Measured on Ag3AsO4 (P-43n): formation enthalpy -634 kJ/mol (powder, 298 K, tabulated standard enthalpy).", "Measured on Ag3AsO4 (P-43n): volume 14.31 Å³/atom (diffraction)."], "structure": {"cell": {"a": 10.14, "b": 4.985, "c": 10.296, "beta": 115.47}, "sites": [["Ag", "4a", 0, 0, 0], ["Ag", "8f", 0.2348, 0.4473, 0.0924], ["As", "4e", 0, 0.5202, 0.25], ["O", "8f", 0.0897, 0.3252, 0.3973], ["O", "8f", 0.1214, 0.2841, 0.7195]], "relaxed_in": "r²SCAN", "before_relaxation": {"source": "a guess, made by putting other elements into another crystal's structure, and relaxing or resizing it with learned potentials", "space_group": "C2/c", "cell": {"a": 10.114, "b": 5.036, "c": 10.211, "beta": 114.97}, "sites": [["Ag", "4a", 0, 0, 0], ["Ag", "8f", 0.2369, 0.4458, 0.0925], ["As", "4e", 0, 0.5244, 0.25], ["O", "8f", 0.0919, 0.3322, 0.3974], ["O", "8f", 0.1199, 0.2795, 0.7163]]}}, "notes_on_the_results": {"notes": ["With a gap as narrow as this crystal's, r²SCAN can put the wrong valley lowest, as it does in Ge.", "Through its 4 O, each Ag shares edges with 2 Ag, and corners with 4 Ag (Ag–O–Ag 82 to 118°) and 4 As. Through its 4 O, As shares corners with 12 Ag.", "Another structure of this formula, one from the Materials Project in space group P-43n, lies 9 meV per atom above the crystal.", "The relaxed crystal is itself among the listed phases, one built by analogy with a form of Ag₃VO₄.", "No lower state came from starting with parallel or opposed spins.", "The band gap is indirect, from a point near k = (0, 0.59, 0) to Γ. The least direct gap lies at Γ. Here k is in the reciprocal axes of the conventional cell."]}, "run_times": {"relaxation_and_ground_state": ["The learned potential PET-MAD, first guess at the structure, which DFT may not use (16 atoms): 18 s on 4 vCPUs (AMD EPYC).", "r²SCAN single point, 3 runs (16 atoms): from 10 s (64 k-points, light settings) to 21 s (50 k-points, spin-polarised) on 4 vCPUs (AMD EPYC), summing to 44 s.", "r²SCAN single point, 3 runs (16 atoms): from 8 s (192 k-points) to 14 s (64 k-points, spin-polarised, light settings) on 16 vCPUs (AMD EPYC), summing to 31 s.", "r²SCAN relaxation (16 atoms, 100 k-points, 7 steps): 10 s on 16 vCPUs (AMD EPYC).", "r²SCAN single point with band energies, 2 runs (16 atoms, 120 k-points): 10 s (bands at 15 k-points) and 14 s (bands at 170 k-points) on 16 vCPUs (AMD EPYC).", "Together these used 21 vCPU-minutes."]}}